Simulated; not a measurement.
{"formula": "ZnO", "crystal": "ZnO", "space_group": "P6_3mc", "property": "how much a point defect lowers the lattice thermal conductivity", "of": {"defect": "N between the atoms", "charge": 1, "unpaired_electrons": 2, "masses_amu": {"N": 14.0}, "1e20_per_cm3_as_percent_of_the_atoms": 0.12}, "series": ["Defects between the atoms in ZnO, at a charge of +1, as scatterers of heat", "N between the atoms in ZnO, at each charge, as a scatterer of heat", "N between the atoms in different crystals, at a charge of +1, as a scatterer of heat"], "method": {"programs": "VASP 6.6.1 for the forces, phono3py 4.13 for three-phonon scattering and the Boltzmann equation, FourPhonon 1.3 for four-phonon scattering, and our own scripts for the sum over the three lowest branches, isotope scattering (by Tamura's formula), relaxations, force constants and T-matrix", "steps": ["The defect's spin and starting structure were taken from a separate search of ours in VASP, among several structures. By that search's energies in r²SCAN, set against HSE06's band edges, this is its stable charge for Fermi levels from 0.24 to 1.96 eV above the valence-band top, in a gap of 2.54 eV.", "It was relaxed in r²SCAN in supercells of 72 and 192 sites, and from r²SCAN's structure in HSE06 and in PBEsol in 72, each at that method's own lattice constants, in a uniform background charge, with its spin held. Since one k-point can distort a defect in the small supercell, r²SCAN relaxed it there with 3 symmetric ones, and the force that one alone then leaves was taken out of the other two methods' relaxations. Its distances and stretching constants are given for the large supercell in r²SCAN, and for the small one in the other two. ", "In each of those, force constants were calculated for the guest and its first neighbours, and for any far-moved or spin-bearing atoms and their neighbours, by moves of ±0.02 Å, with symmetry used for equivalent atoms. In r²SCAN's small supercell that was done for the nearest 20 atoms, out to about the second neighbours, and every method takes the outer ones' part from there. HSE06 and PBEsol take the change from the small supercell to the large one from r²SCAN. Further out, to about 9 Å, the change in the force constants comes from the defect's strain and the pure crystal's third-order constants.", "Each phonon's rate of scattering is the T-matrix's, which holds to all orders for one defect in an endless crystal (after Mingo and others, 2010). It's averaged over the defect's orientations, multiplied by the concentration, and added to the phonon's other rates. A rate that is given for a frequency is a weighted mean over the phonons within about 12% of it, each scaled to it as the fourth power (or within about 20% and as the square, for the pure crystal's). So near a sharp resonance it can be far from the rate at that very frequency. Mass and bonds interfere, so their separate parts don't add up to the whole. A resonance here is a frequency at which one scattering channel's phase shift rises through an odd multiple of π/2, where that channel scatters as strongly as it can. It may be sharp or very broad, and is counted only if the shift goes on by at least 0.1π before it falls back. The shifts are found with the crystal's spectrum smoothed over about 0.2% of its highest frequency, so a resonance that needs a sharper feature of that spectrum, such as a flat band's edge, isn't counted. In 200 tests on coarser grids of frequencies and wavevectors, 96% gave the same result within 3%. In the others the lowest resonance moved by up to 60%, or was found on only one grid.", "The pure crystal was relaxed in each method, at 0 K and with no thermal expansion. HSE06's was relaxed in r²SCAN with the hybrid's change in the forces and stress added, as found in a supercell of 72 atoms.", "Its harmonic force constants come from moving each atom by ±0.02 Å, in r²SCAN in a supercell of 192 atoms. HSE06's and PBEsol's are those, plus the method's own difference from r²SCAN in 72 atoms. Each supercell has one k-point, away from Γ, and a cutoff of 420 eV. The dipoles' long-range part has VASP's Born charges in PBEsol, and the electronic permittivity in r²SCAN from our DFT code. It's multiplied by 1.09 in HSE06 and 0.88 in PBEsol, as fitted to their distant force constants.", "Its third- and fourth-order constants were fitted to the forces in small, randomly shaken supercells, in r²SCAN and in PBEsol. HSE06 has no fit of its own. It takes r²SCAN's, with the third order multiplied by 0.94, the ratio of the two methods' cubic forces in one shaken supercell.", "The conductivity is the lattice's alone, with three-phonon, four-phonon and natural isotope scattering, and is a mean over directions unless one is named. Relaxation times were summed over a mesh of 10,625 wavevectors, except in the three lowest branches, which our own script summed over 6,000 distinct ones that crowd towards Γ. There the three- and four-phonon rates are interpolated, with the three-phonon ones near Γ calculated on meshes two and four times as fine. For longer waves than were calculated, both are taken to fall as the square of the frequency. What the full solution of the Boltzmann equation adds to the relaxation times' result was taken from a mesh of 2,025 wavevectors, and the tunnelling between branches was added."], "known_error": "This method missed our pass mark against measurements at 300 K. For 11 impurities that give few free carriers, r²SCAN's added thermal resistivity is typically off by a factor of 1.6, either way, where the mark was 1.5. The worst three are off by 2.5 to 3, and the conductivity itself typically by 22%. Of 21 pairs of their samples that differ clearly, 15 are in the right order. A twelfth impurity gave no result. No oxide or interstitial is in that check. It's much worse for dopants that give free carriers. For five in Si, 3C-SiC and GaN, the measured added resistivity is typically four times r²SCAN's, and can be far more, probably because the carriers' own scattering is left out. So these values aren't those of a crystal with that many free carriers. The change in the force constants is cut off beyond the nearest atoms, in every method alike. Against r²SCAN's own forces for a frozen sound wave, on ten dopants, that put the bonds' part of the scattering off by about 10% in the middle of the acoustic band, and by a typical factor of 1.5 (2.7 at worst) at the lowest frequencies tested, either way. Against published calculations of 12 defects, r²SCAN's added resistivity is within 40% for nine. For three shallow dopants it's about two to four times smaller than theirs, which we haven't explained."}, "results": {"r²SCAN": {"mean_conductivity_at_300_K_without_free_carriers_W_per_m_K": {"pure": 45.6, "1e17 per cm³": 45.6, "1e18 per cm³": 45.4, "1e19 per cm³": 43.5, "1e20 per cm³": 33.2, "1e21 per cm³": 15.5}, "defects_per_cm3_that_lower_it_by": {"a tenth": 2.5e+19, "half": 3.7e+20}, "with_1e20_defects_per_cm3": {"fall_at_300_K_percent": 27, "added_thermal_resistivity_at_300_K_m_K_per_kW": 8.2, "conductivity_at_300_K_with_part_of_the_scattering_W_per_m_K": {"the change of the bonds alone, as if the guest had no mass": 34.0}, "other_conductivities_W_per_m_K": {"across c, at 300 K": {"pure": 44.1, "with_defects": 32.5}, "along c, at 300 K": {"pure": 48.6, "with_defects": 34.6}, "at 200 K": {"pure": 77.9, "with_defects": 49.6}, "at 400 K": {"pure": 31.5, "with_defects": 24.8}, "at 600 K": {"pure": 18.9, "with_defects": 16.2}, "with boundaries that limit free paths to 20 nm, at 300 K": {"pure": 11.0, "with_defects": 9.23}, "with boundaries that limit free paths to 100 nm, at 300 K": {"pure": 22.2, "with_defects": 16.6}, "with boundaries that limit free paths to 1000 nm, at 300 K": {"pure": 36.3, "with_defects": 25.9}}, "below_which_half_of_the_heat_is_carried_by_relaxation_times_at_300_K": {"frequency_THz": {"pure": 2.4}, "free_path_nm": {"pure": 98}}, "mean_scattering_rates_of_phonons_at_300_K_per_ns": {"1.5 THz": {"by_the_defects": 1.8, "in_the_pure_crystal": 14}, "2 THz": {"by_the_defects": 10, "by_their_bonds_alone": 8.6, "in_the_pure_crystal": 22}, "3 THz": {"by_the_defects": 56, "by_their_bonds_alone": 53, "in_the_pure_crystal": 72}, "4 THz": {"by_the_defects": 52, "by_their_bonds_alone": 51, "in_the_pure_crystal": 120}}}, "lowest_resonance": {"frequency_THz": 2.6}, "the_guest's_neighbours": [{"to": "1 O", "distance_Å": 1.27, "stretching_constant_eV_per_Å2": 54.5}, {"to": "2 Zn", "distance_Å": 2.05, "stretching_constant_eV_per_Å2": 3.7}], "principal_stiffnesses_against_moving_that_atom_alone_eV_per_Å2": {"N": [1.9, 9.8, 57.4]}}, "HSE06": {"mean_conductivity_at_300_K_without_free_carriers_W_per_m_K": {"pure": 51.5, "1e17 per cm³": 51.5, "1e18 per cm³": 51.3, "1e19 per cm³": 49.1, "1e20 per cm³": 37.3, "1e21 per cm³": 17.9}, "defects_per_cm3_that_lower_it_by": {"a tenth": 2.3e+19, "half": 3.8e+20}, "with_1e20_defects_per_cm3": {"fall_at_300_K_percent": 28, "added_thermal_resistivity_at_300_K_m_K_per_kW": 7.4, "conductivity_at_300_K_with_part_of_the_scattering_W_per_m_K": {"the change of the bonds alone, as if the guest had no mass": 38.3}, "other_conductivities_W_per_m_K": {"across c, at 300 K": {"pure": 50.4, "with_defects": 37.0}, "along c, at 300 K": {"pure": 53.7, "with_defects": 38.1}, "at 200 K": {"pure": 88.8, "with_defects": 56.6}, "at 400 K": {"pure": 35.4, "with_defects": 27.7}, "at 600 K": {"pure": 21.1, "with_defects": 17.9}, "with boundaries that limit free paths to 20 nm, at 300 K": {"pure": 11.0, "with_defects": 9.12}, "with boundaries that limit free paths to 100 nm, at 300 K": {"pure": 22.6, "with_defects": 16.7}, "with boundaries that limit free paths to 1000 nm, at 300 K": {"pure": 39.1, "with_defects": 27.4}}, "below_which_half_of_the_heat_is_carried_by_relaxation_times_at_300_K": {"frequency_THz": {"pure": 2.3}, "free_path_nm": {"pure": 140}}, "mean_scattering_rates_of_phonons_at_300_K_per_ns": {"1.5 THz": {"in_the_pure_crystal": 11}, "2 THz": {"in_the_pure_crystal": 18}, "4 THz": {"in_the_pure_crystal": 130}}}, "lowest_resonance": {"frequency_THz": 2.6}, "the_guest's_neighbours": [{"to": "1 O", "distance_Å": 1.25, "stretching_constant_eV_per_Å2": 64.0}, {"to": "2 Zn"}], "principal_stiffnesses_against_moving_that_atom_alone_eV_per_Å2": {"N": [1.9, 8.5, 68.1]}}, "PBEsol": {"mean_conductivity_at_300_K_without_free_carriers_W_per_m_K": {"pure": 44.0, "1e17 per cm³": 43.9, "1e18 per cm³": 43.8, "1e19 per cm³": 42.2, "1e20 per cm³": 33.0, "1e21 per cm³": 15.9}, "defects_per_cm3_that_lower_it_by": {"a tenth": 2.8e+19, "half": 4.3e+20}, "with_1e20_defects_per_cm3": {"fall_at_300_K_percent": 25, "added_thermal_resistivity_at_300_K_m_K_per_kW": 7.6, "conductivity_at_300_K_with_part_of_the_scattering_W_per_m_K": {"the change of the bonds alone, as if the guest had no mass": 33.9}, "other_conductivities_W_per_m_K": {"across c, at 300 K": {"pure": 42.8, "with_defects": 32.5}, "along c, at 300 K": {"pure": 46.3, "with_defects": 33.9}, "at 200 K": {"pure": 75.2, "with_defects": 49.8}, "at 400 K": {"pure": 30.4, "with_defects": 24.5}, "at 600 K": {"pure": 17.9, "with_defects": 15.6}, "with boundaries that limit free paths to 20 nm, at 300 K": {"pure": 10.4, "with_defects": 8.78}, "with boundaries that limit free paths to 100 nm, at 300 K": {"pure": 20.8, "with_defects": 16.0}, "with boundaries that limit free paths to 1000 nm, at 300 K": {"pure": 34.5, "with_defects": 25.4}}, "below_which_half_of_the_heat_is_carried_by_relaxation_times_at_300_K": {"frequency_THz": {"pure": 2.2}, "free_path_nm": {"pure": 110}}, "mean_scattering_rates_of_phonons_at_300_K_per_ns": {"1.5 THz": {"by_the_defects": 1.9, "in_the_pure_crystal": 13}, "2 THz": {"by_the_defects": 11, "by_their_bonds_alone": 9.2, "in_the_pure_crystal": 22}, "3 THz": {"by_the_defects": 49, "by_their_bonds_alone": 46, "in_the_pure_crystal": 77}, "4 THz": {"by_the_defects": 42, "by_their_bonds_alone": 40, "in_the_pure_crystal": 120}}}, "lowest_resonance": {"frequency_THz": 2.5}, "the_guest's_neighbours": [{"to": "1 O", "distance_Å": 1.27, "stretching_constant_eV_per_Å2": 50.2}, {"to": "2 Zn"}], "principal_stiffnesses_against_moving_that_atom_alone_eV_per_Å2": {"N": [1.8, 10.7, 54.4]}}}, "structure": {"host": {"cell_in_Å": {"r²SCAN": {"a": 3.241, "c": 5.22}, "HSE06": {"a": 3.255, "c": 5.244}, "PBEsol": {"a": 3.236, "c": 5.225}}, "sites_in_r²SCAN": [["Zn", "2b", 0.3333, 0.6667, -0.0003], ["O", "2b", 0.3333, 0.6667, 0.3793]], "starting_structure": "a measured one from the Crystallography Open Database"}, "the_guest's_place_in_r²SCAN_as_fractions_of_the_cell": [0.506, 0.753, 0.442], "nearby_atoms_in_r²SCAN_in_Å_from_the_guest_with_x_along_a_and_y_in_the_plane_of_a_and_b": [["N", 0.0, 0.0, 0.0], ["O", -0.89, -0.51, -0.74], ["Zn", 1.51, -1.3, 0.46], ["Zn", -0.37, 1.96, 0.46], ["Zn", -2.4, -1.39, 0.4], ["Zn", -0.48, -0.28, -2.8], ["O", 1.25, -1.19, 2.37], ["O", -0.41, 1.68, 2.37], ["O", 2.9, -0.23, -0.33], ["O", 1.26, 2.63, -0.33], ["Zn", -0.4, -0.23, 2.9], ["O", -2.04, -1.18, 2.28], ["O", -2.03, 2.57, -0.32], ["O", 1.21, -3.04, -0.32], ["Zn", 2.85, 1.65, 0.31], ["O", 1.21, -1.19, -2.97], ["O", -0.42, 1.64, -2.97]]}, "notes": {"on all the methods": ["These values are for this defect alone, spread at random, with no clusters or precipitates. The higher concentrations may be far more than the crystal can dissolve.", "A charged defect comes with free carriers or with other defects that balance its charge, and their own scattering is left out, as is any heat that carriers conduct. For a shallow dopant, the free carriers can scatter more than the dopant does.", "The charge's pull on the ions is included only within the supercell. In 16 tests in r²SCAN, carrying it on to 11 Å by Coulomb's law typically raised the added resistivity by about 10% (from −4 to +21%), so it's probably a little low here, unless other charges screen that pull. The rates at the lowest frequencies typically rose by half, and at most nearly threefold, while some others fell. In 56 more tests it moved the lowest resonance by over 10% in about a tenth, and at most by a factor of two.", "Scattering by the defect's spin, or by its hopping between equivalent distortions, is left out.", "Spin–orbit coupling is left out.", "In r²SCAN, the added resistivity at 1e20 per cm³ changes by 3.8% without the finest mesh of wavevectors, by relaxation times, and by 1.3% if the second neighbours' own force constants come from the strain alone.", "In the small supercell, one k-point leaves a force of up to 0.14 eV/Å in r²SCAN on the structure that was relaxed with several. So the defect feels its periodic images strongly there, and the other methods' differences from r²SCAN are less sure.", "The pure crystal's own force constants and scattering rates were calculated once beforehand, in 715 core-hours, which the runs below leave out.", "VASP prints its BRMIX warning once in a charged cell's first, rough run, since that starts from neutral atoms' density. That one is harmless."], "on r²SCAN": ["An atom beside the defect is held so loosely that it would move by 0.18 Å (root mean square) along its softest direction at 300 K, against 0.09 Å in the pure crystal. Harmonic force constants describe that poorly, so these values are rough."], "on HSE06": ["An atom beside the defect is held so loosely that it would move by 0.18 Å (root mean square) along its softest direction at 300 K, against 0.09 Å in the pure crystal. Harmonic force constants describe that poorly, so these values are rough."]}, "run_times": ["r²SCAN relaxation in VASP, 6 runs (73 to 193 atoms): 693 to 13,244 s each on 32 vCPUs (AMD EPYC, Intel Xeon).", "r²SCAN relaxation in VASP (73 atoms): 550 s on 16 vCPUs (AMD EPYC).", "r²SCAN force constants in VASP, 14 runs (73 atoms): 1,090 to 2,422 s each on 16 vCPUs (AMD EPYC, Intel Xeon).", "the change in the force constants, and the supercell's stability, 8 runs: 1 to 3 s each on 4 vCPUs (AMD EPYC, Intel Xeon).", "r²SCAN force constants in VASP, 12 runs (193 atoms): 6,703 to 15,385 s each on 32 vCPUs (AMD EPYC, Intel Xeon).", "the change in the force constants, matched between the supercells, 3 runs: 1 to 2 s each on 4 vCPUs (Intel Xeon).", "the T-matrix, and the Boltzmann equation in phono3py, 3 runs: 238 to 244 s each on 16 vCPUs (AMD EPYC).", "the scattering's phase shifts, for any resonances, 3 runs: 68 to 79 s each on 16 vCPUs (Intel Xeon).", "HSE06 relaxation in VASP, 2 runs (73 atoms): 715 to 2,212 s each on 32 vCPUs (AMD EPYC, Intel Xeon).", "HSE06 single point, with the orbitals' phases, in VASP (73 atoms): 824 s on 32 vCPUs (Intel Xeon).", "HSE06 force constants in VASP, 12 runs (73 atoms): 2,594 to 4,100 s each on 32 vCPUs (AMD EPYC, Intel Xeon).", "PBEsol relaxation in VASP (73 atoms): 566 s on 16 vCPUs (AMD EPYC).", "PBEsol force constants in VASP, 3 runs (73 atoms): 668 to 2,960 s each on 16 vCPUs (AMD EPYC)."]}